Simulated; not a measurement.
{"step": "MoH(Cp)* → MoH* + (Cp)*", "abbreviations": {"Cp": "cyclopentadienyl, C5H5"}, "face": "Mo(110)", "about": "Part of a network of reactions for the thermal atomic layer deposition of Mo on itself. The slab was cut from the crystal at rev-vdW-DF2's lattice (a = 3.149 Å), and is 6.7 Å thick, with its lowest 50% of atoms held. In rev-vdW-DF2's tests of this slab with Cl, CO and an adatom, a finer k-mesh than the energies' moved an energy of adsorption by up to 0.03 eV (1.5%), a wider cell (where the site was the same) by 0.02 eV (0.8%), and more held layers by 0.02 eV (0.9%), where the percentages are of those energies' mean size. ", "method": "Plane-wave PAW DFT in our DFT code. rev-vdW-DF2 made the structures and vibrations, from starts that learned potentials proposed, and r²SCAN+rVV10, optB88-vdW and RPBE are single points on those structures. optB88-vdW is close kin to rev-vdW-DF2, so their agreement shows little, and RPBE has no dispersion, so it binds large fragments too weakly. A star marks what is adsorbed. Each fragment is alone in its cell on a clean face, where a film that grows is crowded and rough. Energies are electronic, with no zero-point energy unless they say so. The slab is Mo64, with its lowest 32 atoms held, in a cell of 1.12 nm² by 22.5 Å, with a dipole correction. Its k-mesh is 2×2 shifted for structures and 3×3 for energies, which are extrapolated from a Gaussian smearing of 0.2 eV. Each energy had a search for lower electronic states. rev-vdW-DF2's also tested for a magnet, and the other methods have spin only where it found one. Wavenumbers are with the slab held still, so by the reduced mass the stretch of a bond to one of its atoms is too low, by up to about half where that atom is much the lighter. Reactants and products are each at their lowest found, and apart, from runs that aren't among those timed here. Atoms count as bonded within 1.22 times the sum of their covalent radii plus 0.1 Å, and hollows of different stacking aren't told apart.", "search": "The learned potential PET-MAD began 32 scans, and refined the lowest, which it also tried at 24 other places. Another learned potential climbed from 32 copies of the lowest tops. DFT tried 3 of the lowest paths, and a lower one may exist. Moves between sites and conformers are taken to be faster than the step. One calculator jumped between all these structures, which is the likely cause of any warning on its trajectory's energy.", "known_errors": ["Against 15 barriers of small molecules on Ru, Rh, Ir and NiAl, derived from measurements (three are those of functionals that match molecular beams, one of them RPBE), the mean absolute error was 0.41 eV (46% of the mean size) in rev-vdW-DF2, 0.50 (55%) in r²SCAN+rVV10, 0.35 (39%) in optB88-vdW and 0.16 (18%) in RPBE. On average rev-vdW-DF2 put the 7 from the gas 0.56 eV (77%) too low, the 5 splittings on the surface 0.29 eV (31%) too low and the 3 recombinations 0.28 eV (22%) too high. In rev-vdW-DF2, 29 differences between them of over 0.2 eV (0.87 on average) were 58% off, and 86% had the right sign. So rev-vdW-DF2 missed our pass mark (0.2 eV and 25%, with differences under 50% off and 85% right in sign). RPBE met it. Trends between faces are barely tested. No measured case had a halogen, a precursor or a large ligand, or was on Mo or a silicide.", "In all 26 whole reactions that were checked against tabulated enthalpies (of metal halides, carbonyls and RuO₄), all four methods put the way from the gaseous precursor to the film too far uphill, by a mean 1.6 to 1.9 eV a molecule (47% to 57% of the mean size). Their spread doesn't show this error, and how it's shared among the steps is unknown.", "A random 162 steps were searched again on PET-MAD alone, about three times as hard and from another seed. In rev-vdW-DF2 its top was over 0.1 eV lower (about 14% of a typical barrier) in 24, and that much higher in 11. Only 10 of the lower ones were converged saddles that lead to the products, and those were at most 0.5 eV lower.", "As a test of the program alone, VASP made r²SCAN+rVV10 single points on the same structures for 1099 steps of smaller fragments without spin. Its barriers differed from our DFT code's by a mean 0.004 eV (0.6% of their mean size), and by at most 0.03."], "outcome": "The top is a saddle that was converged on DFT's forces, with a negative curvature along its mode. DFT relaxations from its two sides gave the structures before and after it. Those could stop at 0.05 eV/Å, so either may be a shelf and no true minimum.", "top_above_the_reactants_eV": {"rev-vdW-DF2": 0.41, "r²SCAN+rVV10": 0.46, "optB88-vdW": 0.37, "RPBE": 0.34, "range": "0.12 eV, 30% of their mean size (0.09 eV without RPBE)"}, "reaction_energy_eV": {"rev-vdW-DF2": 0.19, "r²SCAN+rVV10": 0.16, "optB88-vdW": 0.17, "RPBE": 0.1, "range": "0.09 eV, 58% of their mean size (0.03 eV without RPBE)", "signs": "agree"}, "rates": {"about": "By transition-state theory, at kT/h over the highest in free energy of the top and the two sides, with no tunnelling, diffusion or count of equivalent paths. Where two fragments meet, a constant is per site, and is to be multiplied by both coverages. The adsorbate's atoms vibrate harmonically on a rigid slab, with imaginary modes and those under 50 cm⁻¹ raised to that, which understates the entropy of what is loosely bound.", "°C": [200, 300, 400], "forward": {"rev-vdW-DF2_zero_point_change_to_the_top_eV": 0.0, "rev-vdW-DF2_prefactor_over_the_top_at_300_°C_per_s": "6.6e+12", "log10_rate_constant_per_s": {"rev-vdW-DF2": [8.4, 9.2, 9.8], "r²SCAN+rVV10": [7.9, 8.8, 9.4], "optB88-vdW": [8.9, 9.6, 10.1], "RPBE": [9.1, 9.8, 10.3], "range": [1.2, 1.0, 0.9], "range_without_RPBE": [1.0, 0.8, 0.7]}}, "backward": {"rev-vdW-DF2_zero_point_change_to_the_top_eV": -0.02, "rev-vdW-DF2_prefactor_over_the_top_at_300_°C_per_s": "5.5e+12", "log10_rate_constant_per_s": {"rev-vdW-DF2": [10.6, 11.0, 11.3], "r²SCAN+rVV10": [9.8, 10.3, 10.7], "optB88-vdW": [10.9, 11.3, 11.5], "RPBE": [10.4, 10.9, 11.2], "range": [1.1, 1.0, 0.8], "range_without_RPBE": [1.1, 1.0, 0.8]}}}, "in_rev-vdW-DF2": {"apart": {"MoH(Cp)*": "Mo to 4 Mo; C to 2 Mo (×2); C to 1 Mo (×3); H to 1 Mo", "MoH*": "Mo to 4 Mo; H to 2 Mo", "(Cp)*": "C to 2 Mo (×4); C to 1 Mo"}, "along_the_path": {"before": {"eV_against_the_top_on_the_structures_mesh": -0.37, "parting_Mo1–C10_Å": 2.52, "bonded": "Mo to 4 Mo; C to 2 Mo (×2); C to 1 Mo (×3); H to 1 Mo"}, "top": {"eV_against_the_top_on_the_structures_mesh": 0.0, "parting_Mo1–C10_Å": 3.42, "bonded": "Mo to 4 Mo; C to 2 Mo (×3); C to 1 Mo (×2); H to 1 Mo"}, "after": {"eV_against_the_top_on_the_structures_mesh": -0.13, "parting_Mo1–C10_Å": 3.83, "bonded": "Mo to 4 Mo; C to 2 Mo (×4); C to 1 Mo; H to 1 Mo"}}, "at_the_top": {"bonds_to_the_slab_Å": {"Mo1–Mo(s)": [2.4, 2.41, 2.67, 3.0], "C2–Mo(s)": [2.35, 2.55], "C4–Mo(s)": [2.33, 2.49], "C6–Mo(s)": [2.42, 2.44], "C8–Mo(s)": [2.28], "C10–Mo(s)": [2.36], "H12–Mo(s)": [1.85]}, "own_bonds_Å": {"C2–C4": 1.51, "C4–C6": 1.49, "C6–C8": 1.46, "C2–C10": 1.46, "C8–C10": 1.45, "Mo1–H12": 1.93}, "bader_charge_e": -1.28, "bader_charges_e": {"Mo1": 0.1, "C2": -0.24, "C4": -0.28, "C6": -0.27, "C8": -0.18, "C10": -0.18}, "work_function_eV": {"clean": 4.84, "with_it": 4.03}, "d_band_centre_of_the_bonded_atoms_when_clean_eV": -0.21, "largest_move_of_a_slab_atom_Å": 0.22, "wavenumbers_cm-1": "112i 67 118 135 151 217 251 281 322 334 487 547 634 680 712 736 774 842 873 890 908 951 984 996 1024 1184 1208 1249 1298 1309 1348 2995 3020 3031 3059 3100", "structure_Å": "Mo1 0.00 0.00 1.85; C2 3.75 -1.54 2.14; H3 3.92 -0.58 2.64; C4 4.88 -2.54 2.04; H5 5.77 -2.34 2.64; C6 4.23 -3.88 2.11; H7 4.73 -4.74 2.55; C8 2.80 -3.70 2.32; H9 2.18 -4.44 2.82; C10 2.51 -2.27 2.36; H11 1.71 -1.89 3.00; H12 -1.60 1.06 1.99; Mo(s) -1.67 1.19 0.14; Mo(s) -0.69 -1.43 0.04; Mo(s) 1.12 1.13 0.06; Mo(s) 2.09 -1.40 0.21; Mo(s) 4.74 -1.42 0.01; Mo(s) 5.63 -3.95 0.14; Mo(s) 2.90 -4.02 0.06"}}, "notes_on_the_results": {"doubts": ["MoH(Cp)* has a ring that lies on the slab, and holds its Mo by only one carbon, so it's well on the way to splitting."]}, "run_times": ["a search for a fragment's poses with the learned potential PET-MAD (76 atoms): 721 s on 16 vCPUs (AMD EPYC).", "a search for a step's saddles with the learned potential PET-MAD (76 atoms): 640 s on 16 vCPUs (AMD EPYC).", "rev-vdW-DF2 search for a saddle and its ends in our DFT code, with the learned potential PET-MAD choosing the steps, 2 runs (76 atoms): 470 to 888 s each on 16 vCPUs (AMD EPYC).", "rev-vdW-DF2 relaxation of a slab in our DFT code (64 atoms): 29 s on 16 vCPUs (AMD EPYC).", "rev-vdW-DF2 single point on a slab in our DFT code, with a search for lower electronic states, 3 runs (64 to 76 atoms): 19 to 406 s each on 16 vCPUs (AMD EPYC).", "r²SCAN+rVV10 single point on a slab in our DFT code, with a search for lower electronic states, 2 runs (64 to 76 atoms): 123 to 164 s each on 16 vCPUs (AMD EPYC).", "optB88-vdW single point on a slab in our DFT code, with a search for lower electronic states, 2 runs (64 to 76 atoms): 37 to 59 s each on 16 vCPUs (AMD EPYC).", "RPBE single point on a slab in our DFT code, with a search for lower electronic states, 2 runs (64 to 76 atoms): 32 to 38 s each on 16 vCPUs (AMD EPYC).", "searches for saddles and their ends with a learned potential, and not DFT (76 atoms): 15 s on one shared H100.", "rev-vdW-DF2 force constants of an adsorbate by finite differences in our DFT code, 2 runs (76 atoms): 624 to 714 s each on 16 vCPUs (AMD EPYC)."]}